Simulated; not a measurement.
{"formula": "CeTaO4", "space_group": "P2_1/c", "property": "band gap", "method": {"name": "HSE06, without phonons or spin–orbit coupling", "program": "dft", "known_error": "We have no test on such magnets, and in our tests on 44 magnetic insulators of 3d metals HSE06 missed the measured gap by 0.7 eV on average."}, "notes": ["The least direct gap is taken within one spin.", "HSE06's band edges were sought on its k-mesh, at points where the ground state's bands lie at or near their edges, and where its own levels pointed to a narrower gap. So a place that symmetry doesn't fix is usually taken from those bands, and is only rough.", "Spin–orbit coupling, which is left out, splits a partly filled f shell, and may change this gap markedly.", "Coordinates of k are in the reciprocal axes of the conventional cell.", "The remaining notes are on the crystal's structure and ground state.", "r²SCAN+U can choose the wrong magnetic order, or give one to a crystal that really has none."], "caution": "The crystal's structure or ground state is in some doubt; see the notes after the results.", "values": {"band_gap_eV": 2.73, "gap_type": "indirect, but nearly direct", "valence_top_at": "zone-boundary point k = (0.5, 0, 0)", "conduction_bottom_at": "near k = (0.49, 0.41, 0)", "least_direct_gap_eV": 2.75, "least_direct_gap_at": "near k = (0.49, 0.41, 0)", "band_gap_with_spin_orbit_eV": null, "sizes_of_the_largest_moments_within_atomic_spheres_μB": {"Ce": 0.94}}, "structure": {"cell": {"a": 7.667, "b": 5.524, "c": 7.77, "beta": 100.59}, "sites": [["Ce", "4e", 0.1531, 0.2272, 0.3974], ["Ta", "4e", 0.3344, 0.7326, 0.1915], ["O", "4e", 0.1175, 0.518, 0.1694], ["O", "4e", 0.1688, 0.5063, 0.6334], ["O", "4e", 0.3328, 0.658, 0.9456], ["O", "4e", 0.4446, 0.0851, 0.7937]], "relaxed_in": "r²SCAN+U (U = 1 eV on Ce)", "starting_structure": "a measured one from the Crystallography Open Database"}, "ground_state": {"method": "r²SCAN+U", "program": "dft", "energy_above_hull_meV_per_atom": 0, "band_gap_eV": 1.16, "band_gap_with_spin_orbit_eV": 1.09, "magnetic_order": "ferromagnetic", "kind_of_order_is_decided_in_this_method": false}, "notes_on_the_results": {"notes": ["Both edges belong to the majority spin.", "HSE06 with spin–orbit coupling isn't set up here for magnets. The change that the coupling makes in r²SCAN+U would leave a gap of 2.66 eV, but what it does to this partly filled shell there needn't hold in HSE06.", "The remaining notes are on the crystal's structure and ground state.", "The magnetic order is undecided, since the lowest states are too close to rank with confidence."]}, "run_times": {"this_property": ["HSE06 single point with band energies (24 atoms, 24 k-points, bands at 5 k-points, spin-polarised): 27 min on 16 vCPUs (AMD EPYC)."]}}